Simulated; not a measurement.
{"formula": "SrCo12B6", "space_group": "R-3m", "property": "orbital make-up of the electronic states", "method": {"name": "r²SCAN, with Löwdin's projections of the states", "program": "our DFT code", "known_error": "In our tests on 61 crystals, our DFT code and VASP agreed within 0.05 eV on a centre and 1 point on a share nine times in ten, but another choice of orbitals often changes a share by 10 to 60% of itself, and typically moves a centre by 0.1 eV, or by 0.3 for an early metal's d and 0.7 for a metal's p."}, "notes": ["Our DFT code projects the states on free atoms' orbitals, made orthogonal by Löwdin's method, and our own script averages over energy, so counts and shares are approximate.", "A shell's centre is the mean energy of the middle 80% of its filled states, over all its element's atoms, and its marks are the means around their 10% and 90% points. Its count includes its share of the bonds, so a formally empty shell has one too.", "Energies are from the Fermi level, and states are counted down to −12 eV, or −17 for B 2p. A shell may have gaps between its marks, so its centre is a mean and needn't be a level. Weight in a distant band can pull a mark far out, and the centre too.", "Densities of states are of both spins, and are converged to about 5%, except beside narrow peaks and in dips. Those at the Fermi level are averaged over about 0.1 eV, so beside a steep edge they take in its tail.", "The rest of the states lies in shells that aren't named, such as most elements' outer s, or in no orbital, as between the atoms. Most metals' empty p shells aren't projected on, so their neighbours' counts and shares take in part of that weight.", "The empty d shell of Sr is projected on for the shares, and not for the counts.", "The d shell of Sr is wide enough to take in part of the neighbours' states, so its weight at the Fermi level can be too high.", "The remaining notes are on the crystal's structure and ground state.", "r²SCAN puts the magnetic metals Cr, Fe and Co too low in energy beside many of their compounds, so one that has been made can seem unstable, most of all where that element is among its competing phases.", "r²SCAN can give a metal moments that are too large, or that the real one lacks, and can choose the wrong order."], "structure": {"cell": {"a": 9.418, "c": 7.434}, "sites": [["Sr", "3a", 0, 0, 0], ["Co", "18g", 0.3669, 0, 0.5], ["Co", "18h", 0.0924, 0.9076, 0.3722], ["B", "18h", 0.1471, 0.8529, 0.6234]], "relaxed_in": "r²SCAN", "starting_structure": "a calculated one from the Alexandria database"}, "values": {"filled_shells": {"Co 3d": {"electrons_per_atom": 7.8, "centre_eV": -2.25, "lower_mark_eV": -4.7, "upper_mark_eV": -0.5}, "B 2p": {"electrons_per_atom": 2.7, "centre_eV": -4.24, "lower_mark_eV": -6.7, "upper_mark_eV": -1.9}}, "states_at_the_fermi_level_per_eV_per_atom": 0.47, "mean_states_per_eV_per_atom_in_ranges_from_the_fermi_level": {"−1.5 to 0 eV": 1.3, "−0.3 to 0 eV": 0.84, "0 to 0.3 eV": 0.5, "0 to 1.5 eV": 0.58}, "shares_at_the_fermi_level_percent": {"Co 3d": 80, "B 2p": 9, "Sr 4d": 2, "the rest": 9}, "states_at_the_fermi_level_per_eV_per_atom_of_its_element": {"Sr 4d": 0.16, "Co 3d": 0.6, "B 2p": 0.14}}, "ground_state": {"method": "r²SCAN", "program": "our DFT code", "energy_above_hull_meV_per_atom": 22, "magnetic_order": "ferromagnetic"}, "notes_on_the_results": {"notes": ["Within 1.5 eV of the Fermi level the density of states, per eV and atom and averaged over about 0.1 eV, is highest (1.69) at −1.35 eV. It stays above half of that from −2.93 to −0.12 eV, which reaches beyond those 1.5 eV. Within 1.5 eV of the Fermi level it is lowest (0.44) at +0.40 eV."]}, "run_times": {"this_property": ["Our DFT code, r²SCAN single point with density of states, 2 runs (19 atoms, 7×7×7 k-mesh, 12×12×12 k-mesh for the density of states, spin-polarised): 86 to 89 s each on 16 vCPUs (AMD EPYC).", "Of these, the runs added for the analysis of the shells (methods run: r²SCAN) used 24 vCPU-minutes.", "Of these, the runs added for the analysis of the Fermi level (methods run: r²SCAN) used 23 vCPU-minutes.", "A calculation may also rest on runs that weren't added for it."]}}